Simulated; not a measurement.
{"formula": "La2S3", "space_group": "Pnma", "property": "relaxed structure and ground state", "method": {"name": "r²SCAN+D4", "program": "dft", "in_general": "The crystal is relaxed with density functional theory in a plane-wave PAW code, using r²SCAN+D4, with spin. That is r²SCAN, a meta-GGA functional, with the D4 correction for dispersion forces. DFT starts from a learned potential's guess (PET-MAD or PET-OMat) where that lies near the starting structure, and from the starting structure too where the guess goes far. A few collinear magnetic orders are tried wherever a moment survives, and the relaxation keeps the starting symmetry unless such an order lowers it. All this is at 0 K, for perfectly ordered crystals, without zero-point energy, spin–orbit coupling or a Hubbard U. D4 adds an attraction between pairs of atoms, whose strength goes by their elements, their numbers of neighbours and their estimated charges, and a term for triples. For many elements the pairs' strength can change abruptly with the number of neighbours, which put steps of up to 40 meV per atom in the energies of their measured crystals as we scaled the cells. Such steps turned up with Be, Na, Mg, K, Ca, Cr, Mn, Fe, Co, Ni, Rb, Sr, Tc, Ru, Pd, In, Sn, Cs, Ba, Eu, Re, Os, Tl and Pb, though seldom with some of them. Smaller ones, of up to about 7 meV per atom, also turned up with some of the other elements, most often Mo and W."}, "structure": {"cell": {"a": 7.596, "b": 4.152, "c": 15.86}, "sites": [["La", "4c", 0.1455, 0.25, 0.2045], ["La", "4c", 0.2644, 0.25, 0.9558], ["S", "4c", 0.011, 0.25, 0.3905], ["S", "4c", 0.1463, 0.25, 0.7803], ["S", "4c", 0.3714, 0.25, 0.5671]], "relaxed_in": "r²SCAN+D4", "starting_structure": "a measured one from the Crystallography Open Database", "before_relaxation": {"space_group": "Pnma", "cell": {"a": 7.66, "b": 4.22, "c": 15.95}, "sites": [["La", "4c", 0.146, 0.25, 0.204], ["La", "4c", 0.265, 0.25, 0.955], ["S", "4c", 0.009, 0.25, 0.391], ["S", "4c", 0.144, 0.25, 0.779], ["S", "4c", 0.371, 0.25, 0.566]]}}, "values": {"volume_Å3_per_atom": 25.01, "density_g_per_cm3": 4.97, "formation_energy_eV_per_atom": -2.547, "band_gap_eV": 1.32, "least_direct_gap_eV": 1.32, "magnetic_order": "none"}, "measured": ["Measured at an unlisted temperature: a = 7.660 Å, b = 4.220 Å and c = 15.950 Å (Materials Research Bulletin 4, 227, 1969; COD 1527122). The relaxed volume is 3.0% smaller. In the measured cell, the relaxed fractional coordinates put every atom within 0.03 Å of its measured place."], "notes_on_the_results": {"notes": ["Relaxed La₂S₃: space group Pnma, 20 atoms in the primitive cell, 25.01 Å³ per atom, 4.97 g/cm³", "Neighbours: La1 has 8 S at 2.87 to 3.16 Å. La2 has 7 S at 2.88 to 3.07 Å. S1 has 5 La at 2.88 to 3.16 Å. S2 has 5 La (2 at 2.87, 1 at 2.93 and 2 at 3.05 Å). S3 has 5 La (2 at 2.91 and 3 at 3.01 Å).", "Formation energy: −2.547 eV per atom, from double hcp La (space group P6_3/mmc) and orthorhombic S₈ (space group Fddd).", "Magnetism: no moments survive from a start with parallel spins.", "Band gap (r²SCAN+D4): 1.32 eV, direct, at Γ."]}, "run_times": {"this_calculation": ["r²SCAN+D4 single point, 2 runs (20 atoms): 18 s (80 k-points) and 61 s (16 k-points, spin-polarised) on 4 vCPUs (AMD EPYC).", "r²SCAN+D4 relaxation (20 atoms, 16 k-points, 5 steps): 65 s on 4 vCPUs (AMD EPYC).", "r²SCAN+D4 single point with band energies (20 atoms, 24 k-points, bands at 44 k-points): 16 s on 16 vCPUs (Intel Xeon).", "r²SCAN+D4 single point with band energies (20 atoms, 24 k-points, bands at 4 k-points): 43 s on 4 vCPUs (AMD EPYC).", "Together these used 17 vCPU-minutes."]}}